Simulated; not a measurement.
{"formula": "Sr2ScGaO5", "space_group": "Ima2", "property": "point defect", "of": {"defect": "Ga on Sc's site"}, "method": {"name": "DD-RSH-CAM supercell at one k-point, with the atoms held where r²SCAN left them after a search in PBEsol, and corrected for its size", "program": "VASP 6.6.1, with our DFT code for the band gap and the permittivities, and pydefect 0.10.1 for the correction"}, "notes": ["Charges from +2 to −2 were calculated, in a supercell of 90 atoms whose images lie 11.8 Å apart. There, at one mean-value k-point, away from Γ, VASP relaxed 16 defect structures with PBEsol, and then, with r²SCAN, the best at each charge that the defect held. A relaxation stops, often at its first step in the second functional, once it is predicted to gain under 4 meV more in the first or 8 meV in the second, and that gain is counted. One that runs out of steps may have up to 50 meV left. The size correction (after Kumagai and Oba) uses a static permittivity of 12 to 21 by axis.", "An electron that might trap itself beside it wasn't sought. This Ga has no valence electron left to give once the defect's charge is 0, so at +2 the further holes are on the host's atoms. Only the nearest neighbours are listed, so longer bonds may be left out.", "The remaining notes are on the crystal's structure and ground state.", "The gap in r²SCAN is typically 20 to 30% too narrow, by our tests."], "caution": "Some of these results are doubtful; see the notes after them.", "values": {"host_band_gap_eV": 6.0, "stable_charges": [2, 1, 0], "transition_levels": [{"charges": "+2/+1", "above_valence_band_eV": 0.94, "below_conduction_band_eV": 5.06}, {"charges": "+1/0", "above_valence_band_eV": 1.24, "below_conduction_band_eV": 4.76}]}, "structure": {"cell": {"a": 15.112, "b": 5.925, "c": 5.697}, "sites": [["Sr", "8c", 0.1116, 0.0205, 0], ["Sc", "4a", 0, 0, 0.4937], ["Ga", "4b", 0.25, 0.5722, 0.0238], ["O", "4b", 0.25, 0.6592, 0.3447], ["O", "8c", 0.012, 0.7465, 0.2459], ["O", "8c", 0.1441, 0.0663, 0.4721]], "relaxed_in": "r²SCAN", "starting_structure": "a calculated one from the Materials Project"}, "ground_state": {"method": "r²SCAN", "program": "our DFT code", "energy_above_hull_meV_per_atom": 0, "magnetic_order": "none"}, "notes_on_the_results": {"notes": ["VASP then ran DD-RSH-CAM on three of the defect's structures and on the perfect cell, with the atoms held. Those are the states that were stable in r²SCAN or might become so, and the hybrid hasn't tested any other charge. The valence-band top is the perfect cell's highest level, moved by r²SCAN's step from its k-point to the true top, and the gap of 6.0 eV is DD-RSH-CAM's by our DFT code. DD-RSH-CAM's share of exact exchange falls from 100% at short range to 27% at long range, which is the inverse of the crystal's electronic permittivity, and is half way between at 0.3 Å.", "As the Fermi level rises through the gap, the defect's charge goes from +2 to +1, then 0. (+2/+1) lies 0.94 eV above the valence-band top and 5.06 eV below the conduction-band bottom. (+1/0) lies 1.24 eV above the valence-band top and 4.76 eV below the conduction-band bottom. No negative state was found to be stable in the gap.", "Counting from the valence-band top, the study from r²SCAN's energies, in HSE06's gap of 4.5 eV, has (+1/0) at 0.61 eV. That puts (+1/0) 3.89 eV below HSE06's conduction-band bottom. That study's energy at a charge of +1 isn't plain r²SCAN's, whose self-interaction tends to spread a carrier. The trapped hole's energy is taken from its orbital, as calculated in the same structure without that carrier.", "At a charge of 0, it has 6 O at 1.97 to 2.20 Å, where Sc had 6 O at 2.06 to 2.22 Å. At a charge of +1, with one unpaired electron and 88% of the atoms' spin on two O, it has 6 O at 1.91 to 2.24 Å, where Sc had 6 O at 2.06 to 2.22 Å. At a charge of +2, it has 6 O at 1.84 to 2.18 Å, where Sc had 6 O at 2.06 to 2.22 Å, and lies 0.3 Å off the site, and 2 O atoms have moved 0.7 Å off their sites, and two O have formed a bond of 1.57 Å.", "At a charge of +2, DD-RSH-CAM leaves a force of 1.4 eV/Å, net of any in the perfect cell, on an atom, so that state might gain up to some tenths of an eV by relaxing. With self-interaction taken out, the study in r²SCAN traps a hole 0.61 eV from the valence-band top, at a charge of +1. Methods can differ by half an eV or more on such a carrier, even on one structure.", "In the study in r²SCAN, the last hole at a charge of +2 is bound hardly more deeply, if at all, than one that traps itself in the perfect crystal, which gains 0.45 eV with its self-interaction avoided. So it may belong or pass to the host, and that charge may not be stable. In our tests on nine oxides of Zn, Cd or main-group metals, DD-RSH-CAM's gap was always wider than the measured one, by 0.7 eV on average. So this gap may be too wide, and levels may lie nearer one edge or both than is given."], "on_the_method": {"known_error": "This sort of defect wasn't checked systematically, but donors' levels deeper than 0.1 eV were 0.4 eV from measured ones on average, and anion vacancies' 0.2 eV."}}, "run_times": {"this_property": ["Our DFT code, r²SCAN DFPT permittivity and Born charges with their ground state (18 atoms, 32 k-points, further k-points of its own for the field's response): 38 s on 4 vCPUs (AMD EPYC 9R45).", "Our DFT code, RPA@r²SCAN dielectric matrix at one q-point with its ground state (18 atoms, 4 k-points, 1,064 empty bands, 150 eV screening cutoff): 39 s on 16 vCPUs (AMD EPYC).", "Our DFT code, DD-RSH-CAM single point (18 atoms, 32 k-points): 53 s on 16 vCPUs (AMD EPYC 9R45).", "Our DFT code, r²SCAN single point (18 atoms, 32 k-points): 11 s on 4 vCPUs (AMD EPYC).", "Our DFT code, HSE06 single point (18 atoms, 32 k-points): 54 s on 16 vCPUs (AMD EPYC).", "Our DFT code, r²SCAN single point with band energies (18 atoms, 75 k-points, bands at 4 k-points): 16 s on 4 vCPUs (AMD EPYC).", "Our DFT code, r²SCAN DFPT Γ-point phonons, permittivity and Born charges with their ground state (18 atoms, 32 k-points, further k-points of its own for the field's response): 6.7 min on 4 vCPUs (AMD EPYC 7R43).", "pydefect, finite-size charge corrections, 20 runs: 2 to 6 s each on 4 vCPUs, summing to 53 s.", "Its runs, timed or not, include those on the perfect crystal, and the semilocal search for the defect's structures."]}}